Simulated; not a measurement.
{"formula": "Rb2Hg2Te2Se", "space_group": "C2/m", "property": "orbital make-up of the electronic states", "method": {"name": "r²SCAN+rVV10, with Löwdin's projections of the states", "program": "our DFT code", "known_error": "In our tests on 61 crystals, our DFT code and VASP agreed within 0.05 eV on a centre and 1 point on a share nine times in ten, but another choice of orbitals often changes a share by 10 to 60% of itself, and typically moves a centre by 0.1 eV, or by 0.3 for an early metal's d and 0.7 for a metal's p."}, "notes": ["Our DFT code projects the states on free atoms' orbitals, made orthogonal by Löwdin's method, and our own script averages over energy, so counts and shares are approximate.", "A shell's centre is the mean energy of the middle 80% of its filled states, over all its element's atoms, and its marks are the means around their 10% and 90% points. Its count includes its share of the bonds, so a formally empty shell has one too.", "Energies are from the valence-band top, and states are counted down to −17 eV. A shell may have gaps between its marks, so its centre is a mean and needn't be a level. Weight in a distant band can pull a mark far out, and the centre too.", "The shares of the highest filled and the lowest empty state are means over any states that are degenerate with them. Those within 0.3 eV can differ, since a flatter band nearby can outweigh that state.", "These states are calculated without spin–orbit coupling, which would split Hg 5d, Rb 4p, Se 4p and Te 5p.", "The remaining notes are on the crystal's structure and ground state.", "Without spin–orbit coupling, a narrow gap in r²SCAN+rVV10 of a compound of Sb, Te, Hg or Tl can be too wide as well as too narrow.", "With spin–orbit coupling a gap in r²SCAN+rVV10 is usually too narrow, so it needn't be nearer the real one than the gap without."], "caution": "Some of these results are doubtful; see the notes after them.", "values": {"filled_shells": {"Rb 4p": {"electrons_per_atom": 6.0, "centre_eV": -10.93, "lower_mark_eV": -11.2, "upper_mark_eV": -10.7}, "Hg 5d": {"electrons_per_atom": 10.0, "centre_eV": -6.75, "lower_mark_eV": -7.1, "upper_mark_eV": -6.2}, "Te 5s": {"electrons_per_atom": 1.9, "centre_eV": -10.74, "lower_mark_eV": -11.3, "upper_mark_eV": -7.5}, "Te 5p": {"electrons_per_atom": 4.9, "centre_eV": -1.81, "lower_mark_eV": -5.0, "upper_mark_eV": -0.5}, "Se 4p": {"electrons_per_atom": 5.2, "centre_eV": -1.23, "lower_mark_eV": -4.6, "upper_mark_eV": -0.4}}, "shares_within_0.3_eV_of_the_valence_band_top_percent": {"Se 4p": 54, "Te 5p": 38, "Hg 5d": 5, "the rest": 3}, "shares_within_0.3_eV_of_the_conduction_band_bottom_percent": {"Te 5p": 39, "Te 5s": 4, "Se 4p": 1, "Hg 5d": 1, "the rest": 55}, "shares_of_the_highest_filled_state_percent": {"Se 4p": 50, "Te 5p": 42, "Hg 5d": 6, "the rest": 1}, "shares_of_the_lowest_empty_state_percent": {"Te 5p": 37, "Te 5s": 5, "Hg 5d": 1, "the rest": 57}}, "structure": {"cell": {"a": 15.515, "b": 4.642, "c": 8.742, "beta": 126.49}, "sites": [["Rb", "4i", 0.4456, 0, 0.2037], ["Hg", "4i", 0.2008, 0, 0.3008], ["Te", "4i", 0.1766, 0, 0.6288], ["Se", "2a", 0, 0, 0]], "relaxed_in": "r²SCAN+rVV10", "starting_structure": "a calculated one from the Alexandria database"}, "ground_state": {"method": "r²SCAN+rVV10", "program": "our DFT code", "energy_above_hull_meV_per_atom": 41, "magnetic_order": "none"}, "notes_on_the_results": {"notes": ["The highest energy at which Rb 4p holds most of the states is −10.52 eV, and the next band begins 3.25 eV above that.", "The rest of the states lies in shells that aren't named, such as most elements' outer s, or in no orbital, as between the atoms. At the conduction-band bottom it is so large that the named shells are a poor description. Most metals' empty p shells aren't projected on, so their neighbours' counts and shares take in part of that weight."]}, "run_times": {"this_property": ["Our DFT code, r²SCAN+rVV10 single point with density of states (7 atoms, 7×7×7 k-mesh, 14×14×14 k-mesh for the density of states): 87 s on 16 vCPUs (Intel Xeon)."]}}